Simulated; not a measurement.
{"formula": "Ca3AsCl3", "space_group": "Pm-3m", "property": "point defect", "of": {"defect": "C on As's site"}, "method": {"name": "r²SCAN+rVV10 supercell at one k-point, searched from several starting structures in PBEsol, corrected for its size, and set against HSE06's band edges", "program": "VASP 6.6.1, with our DFT code for the band edges and the permittivity, and pydefect 0.10.1 for the correction", "known_error": "Twenty-four acceptors' levels were 0.26 eV from measured ones on average, and mostly too deep; formation energies were 0.5 eV off for Schottky and Frenkel pairs, nearly all in halides, and a like calculation of neutral oxygen vacancies was 0.8 eV off."}, "notes": ["Cl₂ is taken as no richer than at 1000 K and 1 bar, and all else is at 0 K.", "The remaining notes are on the crystal's structure and ground state.", "The gap in r²SCAN+rVV10 is typically 20 to 30% too narrow, by our tests."], "structure": {"cell": {"a": 5.716}, "sites": [["Ca", "3c", 0, 0.5, 0.5], ["As", "1b", 0.5, 0.5, 0.5], ["Cl", "3d", 0.5, 0, 0]], "relaxed_in": "r²SCAN+rVV10", "starting_structure": "a calculated one from the Materials Project"}, "values": {"host_band_gap_eV": 2.73, "stable_charges": [1, 0, -1], "transition_levels": [{"charges": "+1/0", "above_valence_band_eV": 0.28, "below_conduction_band_eV": 2.45}, {"charges": "0/-1", "above_valence_band_eV": 1.12, "below_conduction_band_eV": 1.61}], "formation_energy_with_fermi_level_at_valence_band_top_eV": {"+1": 1.33, "0": 1.61, "-1": 2.73}, "formation_energy_with_fermi_level_in_mid_gap_eV": 1.36, "growth_for_these_energies": {"favours_the_defect": "most", "chemical_potentials_from_elements_at_0_K_eV": {"C": -0.63, "As": -3.86}, "in_equilibrium_with": ["elemental Ca", "solid CaCl₂ (structure by analogy)", "solid Ca₃C₃Cl₂ from the Materials Project"]}, "unpaired_electrons": {"+1": 2, "0": 1, "-1": 0}, "capture_of_a_carrier": {"charge_before": 0, "captures": "electron", "zero_phonon_line_eV": 1.61, "relaxation_energy_eV": 0.66, "mean_phonon_energy_meV": 30, "huang_rhys_factor": 22.2, "classical_barrier_to_nonradiative_capture_eV": 0.34, "emission_peak_if_radiative_eV": 0.95, "emission_width_at_300_K_eV": 0.46}}, "ground_state": {"method": "r²SCAN+rVV10", "program": "our DFT code", "energy_above_hull_meV_per_atom": 0, "magnetic_order": "none"}, "notes_on_the_results": {"notes": ["Charges from +1 to −1 were calculated, in a supercell of 56 atoms whose images lie 11.4 Å apart. There, at one k-point, VASP relaxed seven defect structures with PBEsol, and then, with r²SCAN+rVV10, the best at each charge that the defect held. A relaxation stops, often at its first step in the second functional, once it is predicted to gain under 4 meV more in the first or 8 meV in the second, and that gain is counted. One that runs out of steps may have up to 50 meV left. The size correction (after Kumagai and Oba) uses a static permittivity of 9.4.", "Aligned by the mean electrostatic potential, HSE06's valence-band top lies 0.29 eV below r²SCAN+rVV10's, and its conduction-band bottom 0.31 eV above r²SCAN+rVV10's, whose gap is 2.12 eV with the supercell's settings. Unless it is said below, a deep level stays put while those edges move, so its depth changes by that edge's shift.", "At a charge of −1, it has 6 Ca at 2.60 Å, where As had 6 Ca at 2.86 Å. At a charge of 0, with one unpaired electron and 78% of the atoms' spin on one C, it has 6 Ca at 2.70 to 2.73 Å, where As had 6 Ca at 2.86 Å. At a charge of +1, with two unpaired electrons and 80% of the atoms' spin on one C, it has 6 Ca at 2.82 Å, where As had 6 Ca at 2.86 Å.", "At a charge of 0 the defect can capture an electron from the conduction-band bottom, which frees 1.61 eV. The atoms then move, by 2.1 amu^½ Å in mass-weighted distance, and give 0.66 eV to phonons, so the emission peaks at 0.95 eV. Of that relaxation, 0.24 eV is the correction for the cell's size, mostly for the ions' polarisation beyond it. The motion and its forces are only those within the cell. By the forces that set off that motion, the phonons' mean energy is 30 meV, and so the Huang–Rhys factor is 22. That makes the band 0.33 eV wide at half its height in the cold, and 0.46 eV at 300 K. The two states' parabolas cross 0.34 eV up, which is the classical barrier to capture without light. Any error in HSE06's gap passes into these energies. Stiff modes rule the phonons' mean energy, so the Huang–Rhys factor is a lower bound. In our tests in GaN, this method's emission peaks were 0.15 to 0.9 eV too low.", "The level (+1/0) lies inside r²SCAN's own valence band, and would leave the gap if it moved with that edge to HSE06's. Each charge's spin was chosen in PBEsol, at a k-point that splits degenerate levels, so a higher one may be the true one. Only the nearest neighbours are listed, so longer bonds may be left out. HSE06 often makes so wide a gap too narrow, by a few tenths of an eV or, in the widest, by over 2 eV, so levels may lie further from one edge or both than is given, and one just inside the true gap may be missed. The edges' error also passes into the formation energies of charged states, and of those with a shallow or localised carrier."]}, "run_times": {"this_property": ["Our DFT code, r²SCAN single point, 2 runs (7 atoms): 3 s (54 k-points) and 5 s (256 k-points) on 4 vCPUs (Intel Xeon).", "Our DFT code, r²SCAN single point with band energies, 3 runs (7 atoms): from 3 s (54 k-points, bands at 3 k-points) to 6 s (54 k-points, bands at 36 k-points) on 4 vCPUs (Intel Xeon), summing to 13 s.", "Our DFT code, HSE06 single point (7 atoms, 54 k-points): 40 s on 16 vCPUs (Intel Xeon).", "Our DFT code, r²SCAN DFPT Γ-point phonons, permittivity and Born charges with their ground state (7 atoms, 5×5×5 k-mesh, 6×6×6 k-mesh for the field's response in a reduced basis): 52 s on 16 vCPUs (Intel Xeon).", "pydefect, finite-size charge corrections, 9 runs: 2 to 3 s each on 4 vCPUs (AMD EPYC), summing to 19 s.", "Its runs, timed or not, include those on the perfect crystal, and any on an element, but not those behind its hull of competing phases."]}}